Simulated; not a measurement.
{"formula": "GeTe", "space_group": "Pmmn", "property": "refractive index and optical absorption", "method": {"name": "r²SCAN+rVV10 by independent particles, moved to HSE06's gap, without excitons, local fields, phonons or spin–orbit coupling", "program": "dft", "known_error": "In our tests on 54 crystals with direct gaps over 1.2 eV, it missed the refractive index measured below the gap by 3% on average, while Abbe numbers were about a quarter too high, and absorption near the edge was often only half the measured."}, "notes": ["Coordinates of k are in the reciprocal axes of the conventional cell."], "caution": "Some of these results are doubtful; see the notes after them.", "structure": {"origin_choice": 2, "cell": {"a": 4.188, "b": 5.954, "c": 4.285}, "sites": [["Ge", "2a", 0.25, 0.25, 0.1928], ["Te", "2b", 0.25, 0.75, 0.2515]], "relaxed_in": "r²SCAN+rVV10", "starting_structure": "a calculated one from the Alexandria database"}, "values": {"refractive_index_at_long_wavelengths": 7.16, "electronic_permittivity": 51.2, "refractive_index_at_589_nm": 4.43, "refractive_index_at_589_nm_by_polarisation": {"along a": 4.72, "along b": 2.6, "along c": 5.73}, "birefringence_at_long_wavelengths": 2.02, "birefringence_at_589_nm": 3.127, "abbe_number": null, "onset_of_direct_absorption_at_1_per_μm_eV": 0.58, "onset_above_band_gap_eV": 0.07, "onset_of_direct_absorption_at_10_per_μm_eV": 0.91, "direct_absorption_at_589_nm_per_μm": 170, "efficiency_of_an_ideal_solar_cell_0.5_μm_thick_by_direct_absorption_percent": 14.7}, "measured": ["Measured on GeTe (R3m): electronic permittivity 35 (2e+20 carriers per cm³, p-type).", "Measured on GeTe (R3m): electronic permittivity 36 (295 K).", "Measured on GeTe (distorted rock-salt, R3m): refractive index 6 (electronic part, low-frequency (long-wavelength) limit).", "Measured on GeTe (R3m): refractive index 6 (polycrystal, 298 K, zero-frequency limit, electronic part only).", "Measured on GeTe (R3m): refractive index 6."], "ground_state": {"method": "r²SCAN+rVV10", "program": "dft", "energy_above_hull_meV_per_atom": 46, "magnetic_order": "none"}, "notes_on_the_results": {"notes": ["Every transition is moved up by 0.27 eV, which makes the least direct gap 0.52 eV, as in HSE06. That is also its band gap, to within 0.02 eV.", "The transition across r²SCAN+rVV10's least direct gap, at a point near k = (0, 0.41, 0.5), is allowed: its Kane energy 2|p|²/m is 2.87 eV, as a mean over polarisations (0.00 along a, 8.6 along b and 0.00 along c).", "Some polarisation reaches 1 per μm at 0.54 eV, and at 0.79 eV all of them do, a spread of 0.25 eV. By axis, it is first reached at 0.64 eV along a, 0.54 eV along b and 0.79 eV along c.", "Up to 8 eV, the mean ε₂, smoothed, has peaks of 96 at 1.7 eV and 5.7 at 6.9 eV.", "Light of 589 nm lies above the direct gap, so the index there is the real part of a complex one, which we haven't tested and which can change fast with the wavelength. The mean index doesn't rise from 656 nm to 486, where it is 6.40 and 2.63, so it has no Abbe number.", "Sunlight (AM1.5G) offers 66.4 mA/cm² above the band gap of 0.51 eV, of which a film 500 nm thick on a mirror, with no reflection at its front, absorbs 63.7. With only the radiative loss of a perfect absorber with that gap, a film's efficiency would be 14.7%. That is as uncertain as the absorption near the edge.", "The shift exceeds the gap that it corrects, so the strength of the absorption near the edge is uncertain. If p, d or f levels of Te form a band edge, spin–orbit coupling mixes them, which can shrink the spread between polarisations.", "The onsets share the error of HSE06's gap. In our tests on 27 semiconductors to which it gave under 1 eV, HSE06 missed the measured gap by 0.2 eV on average.", "The remaining notes are on the crystal's structure and ground state.", "The crystal lies 46 meV per atom above another structure of this formula, one from Alexandria in space group R-3m, whose strongest bonds, judged by their lengths, form layers.", "Another structure of this formula, one from the Materials Project in space group R3m, lies 21 meV per atom below the crystal.", "In r²SCAN+rVV10, a gap as narrow as this crystal's is often half the real one, or less."]}, "run_times": {"this_property": ["HSE06 single point with band energies, 4 runs (4 atoms, 245 k-points): from 23 s (bands at 11 k-points) to 30 s (bands at 18 k-points) on 16 vCPUs (AMD EPYC), summing to 1.8 min.", "r²SCAN+rVV10 single point with independent-particle optics, 2 runs (4 atoms, 294 k-points): 8 s (1 k-point for the optics, 6 empty bands) and 4.1 min (20 empty bands) on 4 vCPUs (AMD EPYC).", "Together these used 46 vCPU-minutes."]}}